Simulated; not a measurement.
{"formula": "Co6CuGa5", "space_group": "Immm", "property": "Bader charges", "method": {"name": "r²SCAN, with Bader's analysis of the density", "program": "our DFT code", "known_error": "In our tests on over 100 crystals, our DFT code's and VASP's mean charges of an element differed by 0.01 e in the median, and by about 0.3 e at most, in perchlorates, where our DFT code's match a calculation with all the electrons."}, "notes": ["Sites are numbered by element in the order of the structure's list, and are given only where an element's atoms differ by 0.05 e or more.", "A Bader charge is not an oxidation state: in a salt it's usually smaller, and in an alloy it also counts how the atoms share the space.", "Our own script averages the atoms' charges, and gives any maximum of the density on a bond between two like atoms of a non-metal or metalloid to those atoms.", "Electrons between the atoms, as in an electride, count as an atom's unless the density has a maximum there.", "The remaining notes are on the crystal's structure and ground state.", "r²SCAN puts the magnetic metals Cr, Fe and Co too low in energy beside many of their compounds, so one that has been made can seem unstable, most of all where that element is among its competing phases.", "r²SCAN can give a metal moments that are too large, or that the real one lacks, and can choose the wrong order."], "structure": {"cell": {"a": 3.958, "b": 5.92, "c": 11.909}, "sites": [["Co", "4g", 0, 0.2554, 0], ["Co", "8l", 0, 0.2474, 0.3321], ["Cu", "2b", 0, 0.5, 0.5], ["Ga", "2c", 0.5, 0.5, 0], ["Ga", "4i", 0, 0, 0.1609], ["Ga", "4j", 0.5, 0, 0.3314]], "relaxed_in": "r²SCAN", "starting_structure": "a calculated one from the Alexandria database"}, "values": {"mean_charges_e": {"Co": -0.24, "Cu": -0.03, "Ga": 0.3}, "charges_of_unlike_sites_e": {"Co1": -0.2, "Co2": -0.26}, "mean_basin_volumes_Å3": {"Co": 11.8, "Cu": 11.1, "Ga": 11.5}}, "ground_state": {"method": "r²SCAN", "program": "our DFT code", "energy_above_hull_meV_per_atom": 41, "magnetic_order": "antiferromagnetic"}, "run_times": {"this_property": ["Our DFT code, r²SCAN single point with Bader charges (24 atoms, 400 k-points, spin-polarised): 3.8 min on 16 vCPUs (AMD EPYC)."]}}